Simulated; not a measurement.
{"formula": "CaGa4", "space_group": "I4/mmm", "property": "electric field gradients and quadrupole couplings", "method": {"name": "r²SCAN", "program": "dft", "known_error": "In our tests on 74 crystals, 83 quadrupole couplings of various elements lay typically 10% from the measured ones, and within 25% four times in five, though small ones can be far off."}, "notes": ["The gradients are for atoms at rest. Vzz is the tensor's principal value of largest size. A coupling is the size of eQVzz/h, for the isotope's tabulated quadrupole moment Q (Stone, IAEA, INDC(NDS)-0833, 2021). A site's number counts its element's sites in the structure's order."], "caution": "Some of these results are doubtful; see the notes after them.", "structure": {"cell": {"a": 4.32, "c": 10.628}, "sites": [["Ca", "2a", 0, 0, 0], ["Ga", "4d", 0, 0.5, 0.25], ["Ga", "4e", 0, 0, 0.385]], "relaxed_in": "r²SCAN", "starting_structure": "a calculated one from the Materials Project"}, "values": {"sites": {"Ca": {"Vzz_1e21_V_per_m2": 0.8, "asymmetry": 0.0, "isotope": "43Ca", "quadrupole_coupling_size_MHz": 0.786, "highest_NQR_line_MHz": 0.168}, "Ga1": {"Vzz_1e21_V_per_m2": -5.65, "asymmetry": 0.0, "Vzz_axis": "along c", "isotope": "69Ga", "quadrupole_coupling_size_MHz": 23.4, "highest_NQR_line_MHz": 11.7}, "Ga2": {"Vzz_1e21_V_per_m2": -2.51, "asymmetry": 0.0, "Vzz_axis": "along c (towards a neighbouring Ga)", "isotope": "69Ga", "quadrupole_coupling_size_MHz": 10.4, "highest_NQR_line_MHz": 5.19}}}, "ground_state": {"method": "r²SCAN", "program": "dft", "energy_above_hull_meV_per_atom": 0, "magnetic_order": "none"}, "notes_on_the_results": {"notes": ["By Löwdin's projections, Ga1's p orbital along the axis of Vzz holds 0.80 electrons, and the two across it 0.63 each on average; Ga2's p orbital along the axis of Vzz holds 0.78 electrons, and the two across it 0.78 each on average. These counts move charge from anions to cations, so they compare only between sites with like neighbours, and to about 0.03 electron. In our tests an imbalance of under 0.2 electron followed the gradient poorly.", "At Ca, a coarser mesh of k-points may change the gradient by up to a quarter, or by 0.04 × 10²¹ V/m² where it is small."]}, "run_times": {"this_property": ["r²SCAN single point with electric field gradients, 2 runs (5 atoms): 12 s (1,944 k-points) and 21 s (4,000 k-points) on 4 vCPUs (AMD EPYC).", "r²SCAN single point (5 atoms, 864 k-points): 8 s on 4 vCPUs (AMD EPYC).", "Together these used 2.7 vCPU-minutes."]}}